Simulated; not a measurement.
{"formula": "C2H7ClN4S", "space_group": "P2_1/c", "property": "Bader charges", "method": {"name": "r²SCAN+rVV10, with Bader's analysis of the density", "program": "our DFT code", "known_error": "In our tests on over 100 crystals, our DFT code's and VASP's mean charges of an element differed by 0.01 e in the median, and by about 0.3 e at most, in perchlorates, where our DFT code's match a calculation with all the electrons."}, "notes": ["Sites are numbered by element in the order of the structure's list, and are given only where an element's atoms differ by 0.05 e or more.", "A Bader charge is not an oxidation state: in a salt it's usually smaller, and in an alloy it also counts how the atoms share the space.", "Our own script averages the atoms' charges, and gives any maximum of the density on a bond between two like atoms of a non-metal or metalloid to those atoms.", "The remaining notes are on the crystal's structure and ground state.", "In a crystal of molecules, the gap in r²SCAN+rVV10 was typically 35 to 45% narrower than by G₀W₀ in our tests."], "values": {"mean_charges_e": {"C": 1.3, "H": 0.49, "N": -1.31, "S": 0.01, "Cl": -0.77}, "charges_of_unlike_sites_e": {"C1": 1.82, "C2": 0.77}, "mean_basin_volumes_Å3": {"C": 5.6, "H": 2.9, "N": 15.2, "S": 29.4, "Cl": 33.2}}, "structure": {"cell": {"a": 6.499, "b": 6.49, "c": 14.72, "beta": 90.63}, "sites": [["C", "4e", 0.0088, 0.239, 0.0339], ["C", "4e", 0.245, 0.2093, 0.1676], ["H", "4e", 0.1254, 0.7358, 0.0901], ["H", "4e", 0.1408, 0.1972, 0.4119], ["H", "4e", 0.1503, 0.6355, 0.3592], ["H", "4e", 0.2934, 0.6757, 0.4617], ["H", "4e", 0.3113, 0.198, 0.5371], ["H", "4e", 0.4677, 0.2224, 0.7596], ["H", "4e", 0.4821, 0.084, 0.6579], ["N", "4e", 0.007, 0.2161, 0.4461], ["N", "4e", 0.162, 0.6897, 0.424], ["N", "4e", 0.1934, 0.2451, 0.5781], ["N", "4e", 0.4212, 0.2034, 0.6939], ["S", "4e", 0.1104, 0.0503, 0.234], ["Cl", "4e", 0.4931, 0.736, 0.085]], "relaxed_in": "r²SCAN+rVV10", "starting_structure": "a measured one from the Crystallography Open Database"}, "ground_state": {"method": "r²SCAN+rVV10", "program": "our DFT code", "energy_above_hull_meV_per_atom": 52, "magnetic_order": "none"}, "notes_on_the_results": {"notes": ["The remaining notes are on the crystal's structure and ground state.", "Its volume ends 5% smaller than in the measured structure from which it began. The calculation leaves out thermal and zero-point expansion."]}, "run_times": {"this_property": ["Our DFT code, r²SCAN+rVV10 single point with Bader charges (60 atoms, 64 k-points): 25 s on 16 vCPUs (AMD EPYC)."]}}